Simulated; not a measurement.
{"material": "amorphous SiO₂/largely crystalline HfO₂ with an oxide layer of 50% Li and 50% Ti", "family": "dipole layers between amorphous silica and largely crystalline hafnia", "design": {"dopant": "Li", "codopant": "Ti", "share": 50}, "added_cations_1e14_per_cm2": {"Li": 3.63, "Ti": 3.63}, "method": "Learned potentials made this structure. NEP89 quenched the two films, and PET-MAD relaxed them, and then, with every mass set to 25 u, melted the middle of the stack at 5000 K, held it at 3200 K for 4.5 ps, cooled it to 1400 K in 9 ps and then to 100 K, and relaxed it. r²SCAN at 500 eV (PAW, Γ point, dipole correction) then relaxed it for up to 12 steps, towards 0.12 eV/Å. Atoms tagged 0 stayed where the potentials put them, and those tagged 2 moved as one body. The undoped stacks' and crystalline oxides' values were calculated beforehand in the DFT code, with the same PAW files. A threshold shift is the vacuum step of a blank, which is the same stack with a layer of HfO₂, less this stack's.", "check_against_measurements": "This method missed its check: for six elements, differences between mean shifts were 0.32 V off, where 0.25 was allowed and predicting no change gives 0.44. That supports a large change's direction, and not its size. The other quantities are unchecked. No measured shift was compared for Li. Measured with Ti alone, in other stacks: about +0.25 V for 1 nm of its oxide (Maeng et al., Applied Physics Letters 96, 082905, 2010).", "limits": "There is no silicon channel, gate metal or fixed charge, and the layer was put at the interface by hand. The potentials have no explicit long-range electrostatics. PET-MAD's energies favour large dipoles more than r²SCAN's do, so it probably exaggerates differences between layers. The slab's free faces can set its gap. The melt's height is fixed by an assumed volume for each oxide, which the added thickness mostly repeats.", "note": "This is one small glass. Its step scatters from glass to glass by 0.6 to 1.2 V, depending on the layer, so only the mean of many is a prediction. A state's shares are as the DFT code divides it among the atoms, and another division would give other shares.", "zero_of_the_shifts": "The blank only adds HfO₂ to HfO₂, which should shift nothing, yet its vacuum step lies 0.26 ± 0.05 V from that of the stack with no layer, for an unknown cause. So the zero of these shifts is unsure by about that much, and those from the blank were mostly more negative than the measured ones.", "threshold_shift_of_all_cells_V": {"mean": -0.652, "standard_error": 0.075, "cells": 128, "mean_from_the_stack_with_no_layer": -0.387}, "r2SCAN": {"vacuum_step_hafnia_less_silica_eV": -1.858, "slab_gap_eV": 2.84, "highest_filled_state_shares": {"O": 0.93, "Si": 0.05, "Hf": 0.0, "Ti": 0.0, "Li": 0.02}, "lowest_empty_state_shares": {"O": 0.21, "Si": 0.0, "Hf": 0.05, "Ti": 0.75, "Li": 0.0}, "threshold_shift_V": 1.311, "largest_force_left_eV_per_angstrom": 0.075, "dopants": {"Li": {"effective_coordination_number": 3.25, "oxygen_bond_angstrom": 1.992, "share_of_its_oxygens_on_Si": 0.45, "share_of_its_oxygens_on_Hf": 0.36}, "Ti": {"effective_coordination_number": 4.05, "oxygen_bond_angstrom": 1.853, "share_of_its_oxygens_on_Si": 0.27, "share_of_its_oxygens_on_Hf": 0.53}}, "Si_O_Si_bridges": 42, "oxygens_on_one_Si": 12, "O_O_bonds": 0}, "structure_from_the_learned_potentials": {"cell_angstrom": [10.5, 10.5, 28.0], "elements": "O O Si Si O O O O O Si O O O Si Si Si O O Si O Si O O Si O Si O Si O O O O O O O Si Si O Si O Si Si Si O O O Si Si O Si O O O O Si O O Si O O O O O O Si O O O O O Si O Hf O O O O Hf Hf Hf O O O O O Hf O Hf O Hf O O O O Hf Hf O O Hf O O O Hf Hf Hf O O O O Hf O O Hf O O Hf Hf O O O O O O O O Hf O Hf O O O O Hf O O O Hf Hf O Hf O O Hf O O Ti O Ti O O Li O O O O Li Li Ti O Li O Ti", "tags": "010111000101001111101011001110110110000000100001010000011011101101010011221212221111212121112222121211121222112221121122122111121112122122211212111111111111111111", "positions_angstrom": [[4.548, 9.423, 6.197], [9.8, 3.393, 9.347], [1.286, 8.733, 8.806], [0.788, 2.691, 9.627], [7.12, 5.707, 14.588], [3.308, 0.719, 10.328], [8.358, 1.677, 8.367], [8.595, 7.397, 7.661], [8.01, 4.345, 7.472], [4.821, 6.833, 10.081], [7.079, 8.586, 5.708], [0.776, 1.59, 10.89], [4.397, 6.359, 8.584], [4.321, 5.8, 7.088], [4.218, 8.114, 12.593], [1.975, 9.691, 13.804], [8.769, 8.289, 10.123], [5.912, 4.234, 12.821], [7.531, 7.903, 11.101], [0.946, 1.65, 8.349], [9.394, 7.234, 9.05], [2.76, 8.645, 8.119], [5.869, 1.201, 9.566], [3.593, 3.592, 14.526], [8.089, 6.135, 5.481], [7.242, 4.876, 6.128], [5.028, 9.515, 12.705], [4.343, 1.763, 9.688], [2.861, 8.364, 13.424], [6.336, 0.711, 5.225], [3.828, 7.727, 11.034], [7.031, 3.896, 10.462], [6.229, 2.314, 7.265], [5.143, 6.92, 13.204], [4.485, 4.967, 14.791], [0.662, 1.818, 6.738], [0.393, 9.435, 6.131], [3.767, 2.085, 8.199], [6.037, 2.273, 5.667], [2.039, 2.406, 6.163], [8.977, 3.139, 7.936], [6.831, 1.205, 8.265], [1.862, 0.364, 10.956], [0.237, 0.528, 5.832], [6.647, 10.227, 7.644], [4.456, 2.57, 5.526], [3.451, 2.866, 6.782], [6.507, 10.116, 13.028], [1.895, 8.942, 5.69], [5.627, 4.059, 11.223], [9.952, 2.892, 6.654], [6.951, 3.549, 5.156], [3.434, 4.455, 7.064], [9.718, 8.455, 5.538], [8.378, 7.651, 6.073], [4.518, 2.953, 10.806], [1.873, 3.756, 9.947], [3.227, 8.516, 6.545], [6.62, 1.206, 12.714], [4.858, 5.422, 10.855], [2.449, 10.369, 15.197], [3.613, 6.975, 6.217], [2.706, 3.565, 15.912], [6.213, 7.682, 10.142], [6.135, 9.835, 6.147], [9.137, 5.764, 9.611], [0.512, 7.299, 8.983], [7.476, 9.067, 12.236], [0.296, 9.447, 7.744], [5.799, 5.492, 6.521], [5.698, 5.533, 13.866], [1.345, 9.526, 10.21], [1.382, 0.0, 21.315], [5.217, 8.755, 20.836], [9.075, 6.993, 18.928], [0.014, 0.004, 22.788], [1.098, 7.123, 19.163], [9.219, 1.75, 22.415], [1.382, 7.0, 21.314], [9.219, 8.749, 22.418], [3.387, 9.063, 17.738], [6.757, 10.309, 14.673], [1.098, 3.335, 19.199], [8.926, 8.289, 16.636], [5.262, 7.003, 22.794], [7.673, 6.866, 17.447], [8.074, 10.5, 22.843], [5.182, 5.211, 18.768], [2.494, 1.75, 21.031], [10.285, 5.192, 18.716], [6.428, 3.439, 19.16], [6.191, 2.108, 16.878], [0.015, 7.003, 22.788], [8.074, 3.501, 22.842], [3.966, 8.749, 22.419], [6.631, 7.001, 21.32], [6.426, 5.196, 17.233], [10.467, 5.256, 20.83], [2.13, 0.067, 17.136], [7.742, 1.751, 21.032], [8.903, 1.83, 17.047], [9.001, 10.434, 18.906], [7.719, 3.5, 17.37], [1.382, 3.501, 21.314], [5.16, 8.633, 18.609], [8.073, 7.0, 22.844], [5.262, 0.002, 22.792], [7.743, 5.252, 21.031], [10.41, 4.101, 15.026], [5.171, 1.829, 18.59], [7.745, 8.75, 21.032], [5.263, 3.502, 22.794], [3.966, 5.25, 22.42], [0.45, 9.192, 13.985], [1.518, 5.147, 17.613], [3.967, 1.749, 22.421], [6.472, 1.866, 14.631], [6.414, 6.968, 19.215], [10.468, 8.755, 20.831], [5.216, 5.255, 20.836], [5.873, 10.497, 19.062], [0.014, 3.502, 22.786], [2.822, 3.501, 22.842], [3.385, 1.454, 17.815], [7.998, 3.177, 15.138], [10.096, 1.639, 18.734], [9.09, 3.506, 18.939], [6.631, 10.5, 21.32], [0.908, 1.866, 17.041], [8.975, 5.227, 17.07], [1.596, 6.857, 15.653], [2.822, 0.0, 22.842], [2.23, 7.197, 17.5], [10.467, 1.755, 20.829], [2.495, 8.751, 21.028], [1.088, 0.035, 19.087], [9.218, 5.25, 22.416], [6.63, 3.501, 21.32], [5.216, 1.756, 20.836], [10.433, 7.884, 15.288], [3.874, 3.712, 18.594], [2.821, 7.0, 22.841], [10.065, 8.825, 18.74], [2.494, 5.251, 21.03], [10.34, 1.425, 14.238], [8.471, 4.893, 11.006], [0.858, 8.849, 17.113], [8.879, 4.885, 14.226], [6.311, 8.359, 17.076], [2.556, 3.721, 13.319], [1.513, 5.048, 14.913], [9.194, 4.246, 12.548], [3.993, 6.723, 18.326], [2.059, 0.221, 12.556], [4.602, 2.331, 14.523], [1.022, 2.332, 12.94], [7.45, 9.572, 16.222], [10.024, 2.391, 15.543], [7.768, 6.418, 11.748], [2.823, 4.061, 11.43], [9.615, 6.515, 14.203], [2.298, 3.35, 17.662]]}, "structure_after_r2SCAN": {"cell_angstrom": [10.5, 10.5, 28.0], "elements": "O O Si Si O O O O O Si O O O Si Si Si O O Si O Si O O Si O Si O Si O O O O O O O Si Si O Si O Si Si Si O O O Si Si O Si O O O O Si O O Si O O O O O O Si O O O O O Si O Hf O O O O Hf Hf Hf O O O O O Hf O Hf O Hf O O O O Hf Hf O O Hf O O O Hf Hf Hf O O O O Hf O O Hf O O Hf Hf O O O O O O O O Hf O Hf O O O O Hf O O O Hf Hf O Hf O O Hf O O Ti O Ti O O Li O O O O Li Li Ti O Li O Ti", "tags": "010111000101001111101011001110110110000000100001010000011011101101010011221212221111212121112222121211121222112221121122122111121112122122211212111111111111111111", "positions_angstrom": [[4.548, 9.423, 6.197], [9.775, 3.345, 9.382], [1.286, 8.733, 8.806], [0.791, 2.665, 9.631], [6.86, 5.512, 14.768], [3.268, 0.667, 10.335], [8.358, 1.677, 8.367], [8.595, 7.397, 7.661], [8.01, 4.345, 7.472], [4.8, 6.704, 10.087], [7.079, 8.586, 5.708], [0.778, 1.573, 10.901], [4.397, 6.359, 8.584], [4.321, 5.8, 7.088], [4.066, 7.842, 12.547], [1.677, 9.313, 13.629], [8.748, 8.137, 10.18], [5.951, 4.103, 12.795], [7.54, 7.628, 11.131], [0.946, 1.65, 8.349], [9.4, 7.171, 9.042], [2.76, 8.645, 8.119], [5.848, 1.165, 9.552], [3.293, 3.281, 14.361], [8.089, 6.135, 5.481], [7.242, 4.876, 6.128], [4.911, 9.208, 12.58], [4.317, 1.701, 9.684], [2.687, 8.07, 13.318], [6.336, 0.711, 5.225], [3.713, 7.506, 10.984], [6.98, 3.76, 10.351], [6.229, 2.314, 7.265], [4.96, 6.656, 13.225], [4.249, 4.606, 14.678], [0.662, 1.818, 6.738], [0.393, 9.435, 6.131], [3.767, 2.085, 8.199], [6.037, 2.273, 5.667], [2.039, 2.406, 6.163], [8.977, 3.139, 7.936], [6.831, 1.205, 8.265], [1.828, 0.312, 10.97], [0.237, 0.528, 5.832], [6.647, 10.227, 7.644], [4.456, 2.57, 5.526], [3.451, 2.866, 6.782], [6.386, 9.73, 12.994], [1.895, 8.942, 5.69], [5.623, 3.939, 11.196], [9.952, 2.892, 6.654], [6.951, 3.549, 5.156], [3.434, 4.455, 7.064], [9.718, 8.455, 5.538], [8.378, 7.651, 6.073], [4.482, 2.845, 10.85], [1.855, 3.757, 9.892], [3.227, 8.516, 6.545], [6.536, 0.8, 12.637], [4.844, 5.281, 10.826], [1.993, 9.87, 15.106], [3.613, 6.975, 6.217], [2.51, 2.983, 15.769], [6.195, 7.519, 10.211], [6.135, 9.835, 6.147], [9.153, 5.677, 9.534], [0.512, 7.299, 8.983], [7.437, 8.67, 12.368], [0.296, 9.447, 7.744], [5.799, 5.492, 6.521], [5.504, 5.28, 13.896], [1.293, 9.503, 10.205], [0.838, -0.699, 21.06], [4.673, 8.055, 20.581], [8.55, 6.305, 18.503], [-0.53, -0.695, 22.533], [0.58, 6.431, 18.909], [8.675, 1.05, 22.161], [0.837, 6.301, 21.059], [8.675, 8.049, 22.163], [2.91, 8.382, 17.574], [6.438, 9.912, 14.638], [0.613, 2.677, 18.955], [8.503, 7.69, 16.253], [4.718, 6.304, 22.539], [7.21, 6.196, 16.866], [7.53, 9.8, 22.589], [4.738, 4.554, 18.515], [1.95, 1.051, 20.777], [9.811, 4.537, 18.44], [5.955, 2.755, 18.932], [5.723, 1.503, 16.635], [-0.529, 6.304, 22.534], [7.53, 2.801, 22.588], [3.422, 8.049, 22.164], [6.087, 6.301, 21.065], [5.991, 4.482, 17.001], [9.923, 4.557, 20.576], [1.684, -0.595, 17.031], [7.198, 1.051, 20.777], [8.433, 1.163, 16.776], [8.511, 9.743, 18.581], [7.285, 2.86, 17.181], [0.838, 2.801, 21.06], [4.723, 7.925, 18.349], [7.529, 6.3, 22.59], [4.718, -0.697, 22.538], [7.199, 4.552, 20.776], [10.143, 3.441, 14.75], [4.713, 1.157, 18.362], [7.201, 8.05, 20.777], [4.719, 2.803, 22.539], [3.422, 4.55, 22.165], [0.189, 8.677, 13.618], [1.038, 4.495, 17.346], [3.423, 1.05, 22.166], [6.088, 1.446, 14.485], [5.902, 6.282, 18.964], [9.923, 8.055, 20.577], [4.672, 4.556, 20.582], [5.412, 9.811, 18.81], [-0.53, 2.802, 22.532], [2.277, 2.802, 22.588], [2.913, 0.799, 17.672], [7.629, 2.711, 14.94], [9.614, 0.963, 18.48], [8.614, 2.822, 18.726], [6.087, 9.8, 21.066], [0.463, 1.237, 16.813], [8.591, 4.474, 16.763], [1.252, 6.345, 15.362], [2.278, -0.7, 22.588], [1.769, 6.521, 17.251], [9.923, 1.056, 20.575], [1.951, 8.051, 20.773], [0.578, -0.631, 18.867], [8.674, 4.551, 22.162], [6.086, 2.801, 21.065], [4.671, 1.056, 20.581], [10.119, 7.441, 14.994], [3.406, 3.051, 18.42], [2.277, 6.301, 22.587], [9.537, 8.103, 18.466], [1.95, 4.551, 20.775], [9.907, 0.827, 14.016], [8.502, 4.644, 10.851], [0.388, 8.19, 16.888], [8.647, 4.296, 14.083], [5.87, 7.715, 16.796], [2.212, 3.593, 13.223], [1.016, 4.734, 14.302], [9.073, 3.783, 12.381], [3.553, 6.019, 17.951], [1.913, -0.003, 12.548], [4.284, 2.035, 14.093], [0.504, 2.23, 12.851], [7.078, 9.108, 16.198], [9.629, 1.76, 15.349], [7.8, 6.12, 11.702], [2.755, 3.957, 11.404], [9.435, 5.892, 14.049], [1.869, 2.715, 17.435]]}, "run_times": ["melt and quench of 2 cells with the learned potential PET-MAD, 64 runs (162 atoms): 2,114 to 5,623 s each on 4 vCPUs (AMD EPYC, Intel Xeon).", "r²SCAN relaxation, 128 runs (162 atoms): 72 to 1,006 s each on 16 vCPUs (AMD EPYC, Intel Xeon).", "HSE06 single point, 4 runs (162 atoms): 407 to 1,090 s each on 16 vCPUs (AMD EPYC, Intel Xeon)."]}